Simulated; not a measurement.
{"formula": "K3AuSe2", "space_group": "R-3c", "property": "large polarons", "method": {"name": "r²SCAN+rVV10, by Fröhlich's model and Feynman's solution of it, from the band masses, the Born charges and the vibrations at Γ, with the response to a field in r²SCAN", "program": "dft", "known_error": "In our tests on six simple semiconductors and halides, the electrons' coupling lay within 20% of the value that follows from measurements in five (listed by Devreese, arXiv:cond-mat/0004497) and was half of it in CuCl (whose measured phonon we took from memory), and holes, edges of d or f bands and compounds of Pb, Bi or Po weren't tested."}, "notes": ["Spin–orbit coupling is left out. Where an edge is made of the levels of Au or Se, other than s levels, it can change that carrier's mass severalfold, and the other values change with the mass.", "Masses are in electron masses, at the polar phonons' energy from each band edge, and α is the Fröhlich coupling. The model leaves out short-range forces, which can trap a carrier whatever its α.", "Here k is in the reciprocal vectors of the cell that is given.", "The remaining notes are on the crystal's structure and ground state.", "The gap in r²SCAN+rVV10 is typically 20 to 30% too narrow, by our tests.", "With spin–orbit coupling a gap in r²SCAN+rVV10 is usually too narrow, so it needn't be nearer the real one than the gap without."], "caution": "Some of these results are doubtful; see the notes after them.", "structure": {"cell": {"a": 8.836, "c": 18.083}, "sites": [["K", "18e", 0.2908, 0, 0.25], ["Au", "6b", 0, 0, 0], ["Se", "12c", 0, 0, 0.1344]], "relaxed_in": "r²SCAN+rVV10", "starting_structure": "a measured one from the Crystallography Open Database"}, "values": {"electron_frohlich_coupling": 2.24, "electron_polaron_binding_meV": 44, "electron_polaron_mass_m_e": 0.7, "hole_frohlich_coupling": 5.78, "hole_polaron_binding_meV": null, "hole_polaron_mass_m_e": null, "mean_longitudinal_polar_phonon_meV": 19}, "ground_state": {"method": "r²SCAN+rVV10", "program": "dft", "energy_above_hull_meV_per_atom": 0, "magnetic_order": "none"}, "notes_on_the_results": {"notes": ["ε∞ is 3.59 and ε₀ is 6.20, and 1/ε∞ − 1/ε₀, as a mean over directions, is 0.118. The longitudinal polar modes that screen most lie between 12 and 30 meV.", "Electrons, at Γ: the conductivity mass is 0.41, and α uses ⟨√m⟩² = 0.48. Summed over the polar modes, α is 2.24, and with a mean phonon of 19 meV the length √(ħ/2mω) is 20.3 Å. The polaron is bound by 44.1 meV, and its mass is 0.70. With the band's anisotropy, the coupling is taken to add to the polaron's mass as α = 2.66 would in a round band. By direction and band, the masses run from about 0.20 to 0.87 or more, so one mass stands for them only roughly.", "Holes, at the zone-boundary point k = (0, 0.5, 1): the conductivity mass is 2.6, and α uses ⟨√m⟩² = 3.2. Summed over the polar modes, α is 5.78, and with a mean phonon of 19 meV the length √(ħ/2mω) is 7.9 Å. The polaron is bound by 123 meV, and its mass is 45. With the band's anisotropy, the coupling is taken to add to the polaron's mass as α = 7.24 would in a round band. By direction and band, the masses run from about 1.2 to 11 or more, so one mass stands for them only roughly. The polaron's binding and mass count as no value, since so strongly coupled a carrier may well trap itself and hop, which a large polaron's model doesn't describe."]}, "run_times": {"this_property": ["r²SCAN+rVV10 finite-difference Γ-point phonons with their ground state (12 atoms, 50 k-points): 58 s on 16 vCPUs (AMD EPYC).", "r²SCAN DFPT permittivity and Born charges with their ground state (12 atoms, 50 k-points, further k-points of its own for the field's response): 28 s on 16 vCPUs (AMD EPYC).", "r²SCAN+rVV10 single point with band energies (12 atoms, 3×3×3 k-mesh, bands at 56 k-points): 15 s on 4 vCPUs (Intel Xeon 6975P-C).", "r²SCAN+rVV10 single point with band energies (12 atoms, 3×3×3 k-mesh, bands at 105 k-points): 14 s on 16 vCPUs (AMD EPYC).", "Together these used 28 vCPU-minutes."]}}